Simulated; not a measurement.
{"formula": "BaO2", "space_group": "Cmce", "property": "Seebeck coefficient against doping and temperature", "of": {"carriers": "holes"}, "method": {"name": "Boltzmann equation at a constant relaxation time, on r²SCAN's bands with spin–orbit coupling", "program": "The DFT code and BoltzTraP2 26.3.1", "known_error": "In our only tests with gaps over 1 eV in r²SCAN, on three oxides and TiCoSb, whose gaps reach 2.2 eV, it fell short of all 14 measured coefficients, typically by a third."}, "notes": ["BoltzTraP2 interpolated the bands from 111 k-points that symmetry leaves distinct, and misses further points near the edges by about 2 meV.", "Each mass is that of one parabolic band with as many holes and the same conductivity or Seebeck coefficient.", "The values without an axis are for grains of all orientations side by side.", "While one sign of carrier conducts, the coefficient depends on how the relaxation time changes with energy, and not on its length. The second set of values has scattering in proportion to the density of states, which in doped crystals missed measurements by more, nearly always falling short, and sometimes had the wrong sign.", "Doping only moves the Fermi level in the static crystal's bands, which is crude at 10²¹ per cm³. Phonon drag and polarons are left out, and whether the crystal can be so doped or so heated isn't calculated.", "The remaining notes are on the crystal's structure and ground state.", "The gap in r²SCAN is typically 20 to 30% too narrow, by our tests."], "caution": "Some of these results are doubtful; see the notes after them.", "structure": {"cell": {"a": 13.581, "b": 8.14, "c": 7.658}, "sites": [["Ba", "8d", 0.2299, 0, 0], ["Ba", "8f", 0, 0.1848, 0.3581], ["O", "16g", 0.1157, 0.0821, 0.7002], ["O", "16g", 0.1392, 0.239, 0.6113]], "relaxed_in": "r²SCAN", "starting_structure": "a calculated one from the Alexandria database"}, "values": {"net_doping_per_cm3": [1e+18, 1e+19, 1e+20, 1e+21], "seebeck_coefficient_microvolt_per_K": {"300 K": [711, 512, 314, 119], "600 K": [766, 568, 369, 171], "900 K": [809, 611, 413, 216]}, "seebeck_coefficient_with_scattering_by_density_of_states_microvolt_per_K": {"300 K": [668, 470, 273, 82], "600 K": [732, 533, 335, 137], "900 K": [775, 576, 378, 181]}, "seebeck_coefficient_by_axis_microvolt_per_K": {"a": {"300 K": [713, 515, 316, 121], "600 K": [779, 580, 382, 187], "900 K": [826, 628, 430, 235]}, "b": {"300 K": [716, 518, 320, 123], "600 K": [769, 571, 373, 174], "900 K": [812, 613, 415, 218]}, "c": {"300 K": [706, 508, 310, 115], "600 K": [755, 557, 358, 157], "900 K": [794, 596, 397, 200]}}, "conductivity_over_relaxation_time_1e18_per_ohm_m_s": {"300 K": [0.0043, 0.042, 0.42, 3.7], "600 K": [0.0027, 0.027, 0.27, 2.3], "900 K": [0.0019, 0.019, 0.19, 1.7]}, "conductivity_over_relaxation_time_by_axis_1e18_per_ohm_m_s": {"a": {"300 K": [0.0036, 0.036, 0.36, 3.2], "600 K": [0.0024, 0.024, 0.24, 2.1], "900 K": [0.0018, 0.018, 0.18, 1.7]}, "b": {"300 K": [0.0034, 0.034, 0.34, 3.1], "600 K": [0.0023, 0.022, 0.22, 2.0], "900 K": [0.0016, 0.016, 0.16, 1.4]}, "c": {"300 K": [0.0058, 0.058, 0.57, 4.9], "600 K": [0.0035, 0.035, 0.34, 2.9], "900 K": [0.0023, 0.023, 0.22, 2.0]}}, "fermi_level_below_the_valence_band_top_eV": {"300 K": [-0.16, -0.1, -0.04, 0.04], "600 K": [-0.37, -0.25, -0.13, 0.0], "900 K": [-0.6, -0.43, -0.25, -0.06]}, "conductivity_mass_in_electron_masses": {"300 K": [6.6, 6.6, 6.7, 7.6], "600 K": [10, 10, 10, 12], "900 K": [15, 15, 15, 17]}, "seebeck_mass_in_electron_masses": {"300 K": [5.4, 5.4, 5.3, 4.5], "600 K": [4.1, 4.1, 4.1, 3.7], "900 K": [3.8, 3.8, 3.8, 3.7]}, "highest_power_factor_over_relaxation_time_1e10_W_per_m_K2_s": {"300 K": 6.3, "600 K": 7.0, "900 K": 7.9}, "doping_at_that_power_factor_per_cm3": {"300 K": 5e+20, "600 K": 8e+20, "900 K": 1e+21}, "seebeck_coefficient_at_that_power_factor_microvolt_per_K": {"300 K": 180, "600 K": 194, "900 K": 216}, "gap_of_these_bands_eV": 3.15}, "ground_state": {"method": "r²SCAN", "program": "dft", "energy_above_hull_meV_per_atom": 73, "magnetic_order": "none"}, "notes_on_the_results": {"notes": ["The holes are so heavy that they may hop rather than move in bands, which the calculation assumes.", "The bands have a gap of 3.15 eV, against a gap of 3.15 eV without spin–orbit coupling.", "Within 0.3 eV of their top, the valence bands have maxima at Γ (one valley), at the zone-boundary point k = (0, 0, 0.5) (one valley, 0.11 eV lower), at Γ (one valley, 0.23 eV lower), at a point near k = (0, 0.6, 0) (2 valleys, 0.24 eV lower) and further off at other points. Here k is in the reciprocal axes of the conventional cell. Valleys with a barrier of under 15 meV between them count as one.", "The highest power factor is sought among the dopings of 10¹⁷ to 10²¹ per cm³ that give the coefficient the carriers' own sign, and leave the Fermi level within 0.5 eV of the gap. At 900 K it is still rising at one of those limits.", "The remaining notes are on the crystal's structure and ground state.", "The crystal lies 73 meV per atom above another structure of this formula, a measured one (COD 9013413) in space group I4/mmm."]}, "run_times": {"this_property": ["r²SCAN+SOC single point with band energies, 2 runs (24 atoms, 3×3×3 k-mesh): 32 s (bands at 24 k-points) and 95 s (bands at 115 k-points) on 16 vCPUs (Intel Xeon).", "BoltzTraP2, band interpolation and Boltzmann transport (24 atoms, 22 bands, 111 irreducible k-points): 4 s on 4 vCPUs (Intel Xeon).", "BoltzTraP2, band interpolation and search for valleys (24 atoms, 22 bands, 111 irreducible k-points): 2 s on 4 vCPUs (Intel Xeon).", "Together these used 34 vCPU-minutes."]}}